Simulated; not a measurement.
{"formula": "BaMg6Sn6", "space_group": "Immm", "property": "Mössbauer parameters", "of": {"nucleus": "119Sn"}, "method": {"name": "r²SCAN", "program": "dft", "known_error": "In our tests its isomer shifts missed 27 measured ones by 0.12 mm/s on average, and its splittings were typically a quarter off, and too large for tin(II)."}, "notes": ["The parameters are for atoms at rest. Velocities are for the γ ray of 23.87 keV. The splitting has the sign of eQVzz, for the excited level's tabulated quadrupole moment Q of −132 mb (Stone, IAEA, INDC(NDS)-0833, 2021). A site's number counts its element's sites in the structure's order.", "The isomer shift is against CaSnO₃ or SnO₂, from the density at the nucleus by a straight line that is fitted to the measured shifts of 27 sites. How well it ranks similar crystals hasn't been tested.", "Spin–orbit coupling is left out, which can move the gradients at and beside Sn. In our tests it moved some heavy elements' by next to nothing, and Bi's in Bi₂Se₃ by over half.", "Where the asymmetry is near 1, the signs and Vzz's axis say little.", "The remaining notes are on the crystal's structure and ground state.", "r²SCAN puts grey tin, the reference for Sn, about 0.1 eV per atom too far below white tin, the metal (against the real difference in Mehl et al., arXiv:2010.07168). So a metal's formation energy can be about 0.1 eV too high for each Sn atom, as our fit to measured intermetallics also finds, with a wide scatter. That changes its energy above the hull only where elemental Sn is a competing phase."], "structure": {"cell": {"a": 6.268, "b": 9.557, "c": 11.165}, "sites": [["Ba", "2a", 0, 0, 0], ["Mg", "4h", 0, 0.2285, 0.5], ["Mg", "8k", 0.25, 0.25, 0.25], ["Sn", "4g", 0, 0.3501, 0], ["Sn", "4i", 0, 0, 0.3178], ["Sn", "4j", 0.5, 0, 0.1571]], "relaxed_in": "r²SCAN", "starting_structure": "a calculated one from the Alexandria database"}, "values": {"sites": {"Sn1": {"isomer_shift_mm_per_s": 2.32, "quadrupole_splitting_mm_per_s": 0.6, "Vzz_1e21_V_per_m2": -6.9, "asymmetry": 0.55, "Vzz_axis": "along b (towards a neighbouring Sn)"}, "Sn2": {"isomer_shift_mm_per_s": 2.33, "quadrupole_splitting_mm_per_s": -2.1, "Vzz_1e21_V_per_m2": 23.9, "asymmetry": 0.59, "Vzz_axis": "along a"}, "Sn3": {"isomer_shift_mm_per_s": 2.29, "quadrupole_splitting_mm_per_s": 1.49, "Vzz_1e21_V_per_m2": 15.6, "asymmetry": 0.99}}, "mean_isomer_shift_mm_per_s": 2.32}, "ground_state": {"method": "r²SCAN", "program": "dft", "energy_above_hull_meV_per_atom": 138, "magnetic_order": "none"}, "notes_on_the_results": {"notes": ["At Sn3 the asymmetry is so near 1 that the quadrupole splitting and Vzz have no sign.", "By Löwdin's projections, Sn1's valence shell holds 1.63 s and 3.23 p electrons, of which the p orbital along the axis of Vzz holds 0.96 electrons, and the two across it 1.13 each on average; Sn2's valence shell holds 1.74 s and 3.46 p electrons, of which the p orbital along the axis of Vzz holds 0.88 electrons, and the two across it 1.29 each on average; Sn3's valence shell holds 1.69 s and 3.39 p electrons, of which the p orbital along the axis of Vzz holds 0.93 electrons, and the two across it 1.23 each on average. These counts move charge from anions to cations, so they compare only between sites with like neighbours, and to about 0.03 electron. In our tests such counts followed large changes of a gradient, but not always those of about 10%. In a few test crystals an s electron was worth about +3.6 mm/s of shift, and a p electron −0.4."]}, "run_times": {"this_property": ["r²SCAN single point with electric field gradients, 2 runs (13 atoms): 13 s (288 k-points) and 26 s (576 k-points) on 16 vCPUs (Intel Xeon).", "r²SCAN single point (13 atoms, 288 k-points): 20 s on 16 vCPUs (Intel Xeon).", "Together these used 16 vCPU-minutes."]}}